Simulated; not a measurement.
{"formula": "Ba0.75Ca0.25MoO4", "space_group": "I4_1/a", "property": "random alloy", "of": {"alloy": "Ba1-xCaxMoO4", "x": 0.25}, "method": {"name": "r²SCAN on a special quasirandom cell of 120 atoms, at 0 K and without the entropy of mixing; the gap is HSE06's without spin–orbit coupling, self-consistent on one k-point, plus what a dense mesh adds in the end members, and with degenerate band edges averaged", "program": "The DFT code, and icet 4.0 for the arrangement", "known_error": "In our tests on 35 oxides of early transition metals to which it gave over 4 eV, HSE06's gap was always wider than the measured one, mostly an edge of absorption, by 1.0 eV on average; in 15 alloys, mostly of tetrahedral semiconductors, its bowing was 0.2 eV off on average."}, "notes": ["A point with no name holds a band edge of an end member, and in the alloy may lie on a valley's slope.", "In our tests two codes' mixing energies differed by up to 1.3 meV per atom, which here would be 0.04 eV in the interaction parameter.", "The distances are means over each shared site's 8 nearest atoms.", "The formation energy is relative to bcc Ba, fcc Ca, bcc Mo and O₂ molecules.", "Coordinates of k are in the reciprocal axes of the conventional cell."], "values": {"band_gap_eV": 5.38, "band_gap_with_spin_orbit_eV": 5.38, "gap_type": "direct", "valence_top_at": "Γ", "conduction_bottom_at": "Γ", "gaps_to_the_conduction_edge_at_other_points_eV": {"near k = (0.38, 0.36, 1)": 5.56}, "bowing_at_this_x_eV": 0.16, "end_members_gaps_in_this_structure_eV": {"BaMoO4": 5.59, "CaMoO4": 4.88}, "mixing_energy_meV_per_atom": 16.9, "interaction_parameter_eV_per_shared_site": 0.542, "formation_energy_eV_per_atom": -2.743, "density_g_per_cm3": 4.79, "volume_Å3_per_atom": 15.79, "volume_above_vegards_law_percent": 0.2, "mean_nearest_neighbour_distances_Å": {"Ba–O": 2.75, "Ca–O": 2.55}}, "structure": {"origin_choice": 2, "cell": {"a": 5.508, "c": 12.488}, "sites": [[{"Ba": 0.75, "Ca": 0.25}, "4a", 0, 0.25, 0.125], ["Mo", "4b", 0, 0.25, 0.625], ["O", "16f", 0.1284, 0.0156, 0.7036]], "relaxed_in": "r²SCAN", "starting_structure": "one between the relaxed BaMoO4 and CaMoO4, both begun in the structure of BaMoO4, which is a measured one from the Crystallography Open Database"}, "ground_state": {"method": "r²SCAN", "program": "dft", "energy_above_hull_meV_per_atom": 17}, "notes_on_the_results": {"notes": ["The structure is the supercell's average, in BaMoO4's symmetry, and the atoms lie up to 0.34 Å from its sites. A learned potential took the relaxation's first steps, and DFT finished it."]}, "run_times": {"this_property": ["r²SCAN single point, 2 runs (12 atoms): 10 s (4×4×4 k-mesh, spin-polarised) and 10 s (200 k-points) on 4 vCPUs (Intel Xeon).", "r²SCAN relaxation (12 atoms, 4×4×4 k-mesh, 5 steps): 11 s on 4 vCPUs (Intel Xeon).", "r²SCAN single point with band energies, 2 runs (12 atoms, 4×4×4 k-mesh): 8 s (bands at 3 k-points) and 12 s (bands at 44 k-points) on 4 vCPUs (Intel Xeon).", "The learned potential PET-MAD, first guess at the structure, which DFT may not use (12 atoms): 10 s on 4 vCPUs (AMD EPYC).", "r²SCAN single point, 5 runs (12 atoms): from 5 s (75 k-points, spin-polarised) to 10 s (80 k-points) on 4 vCPUs (AMD EPYC), summing to 33 s.", "r²SCAN relaxation, 2 runs (12 atoms): 6 s (75 k-points, 5 steps) and 6 s (32 k-points, 6 steps) on 4 vCPUs (AMD EPYC).", "r²SCAN relaxation (120 atoms, 2×2×2 k-mesh, 5 steps): 67 s on 16 vCPUs (AMD EPYC).", "r²SCAN single point with band energies, 4 runs (12 atoms): from 2 s (10 k-points, bands at 2 k-points) to 7 s (75 k-points, bands at 80 k-points) on 4 vCPUs (AMD EPYC), summing to 18 s.", "r²SCAN single point with band energies (120 atoms, 1 k-point, bands at 5 k-points): 26 s on 16 vCPUs (AMD EPYC).", "The learned potential PET-MAD, relaxations of the shaken end members, with the choice of their supercell (120 atoms): 68 s on 4 vCPUs (AMD EPYC).", "HSE06 single point with band energies, 4 runs (12 atoms, bands at 2 k-points): from 7 s to 23 s (both of those: 32 k-points) on 16 vCPUs (AMD EPYC), summing to 55 s.", "icet and the learned potential PET-MAD, search for a special quasirandom structure, and its relaxation to start DFT from (120 atoms): 92 s on 4 vCPUs (AMD EPYC).", "r²SCAN+SOC single point with band energies, 2 runs (12 atoms, 10 k-points, bands at 2 k-points): 5 to 11 s each on 4 vCPUs (AMD EPYC).", "HSE06 single point with unfolded bands (120 atoms, 1 k-point, bands at 2 k-points): 15 min on 16 vCPUs (AMD EPYC).", "Together these used 5.0 vCPU-hours.", "Its runs, timed or not, include those on its pure end members."]}}